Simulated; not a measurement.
{"formula": "C2H4N6O4", "space_group": "P-1", "property": "spin–orbit splittings at the band edges", "method": {"name": "r²SCAN with spin–orbit coupling", "program": "dft", "known_error": "In our tests on 11 semiconductors with no atom heavier than tellurium, r²SCAN's split-off energies were typically 5% under the measured ones (in Carrier and Wei, arXiv:cond-mat/0403409), while its gaps are usually too narrow, and its spin splittings have had only one test against measurement (Sakano et al., arXiv:1205.3005)."}, "notes": ["The bands, and so the gap, were made self-consistent with spin–orbit coupling, with no atom moved.", "The crystal has an inversion, which with time reversal keeps every level twofold, so no band's spins are split.", "Coordinates of k are in the reciprocal axes of the conventional cell.", "The remaining notes are on the crystal's structure and ground state.", "In a crystal of molecules, the gap in r²SCAN+rVV10 was typically 35 to 45% narrower than by G₀W₀ in our tests."], "values": {"r²SCAN_gap_without_the_coupling_eV": 2.85, "r²SCAN_gap_with_the_coupling_eV": 2.85, "valence_top_at": "zone-boundary point k = (0, 0, 0.5)", "conduction_bottom_at": "zone-boundary point k = (0.5, 0, 0)", "valence_spin_splitting_meV": 0, "valence_spin_splitting_coefficient_α_eV_Å": 0, "conduction_spin_splitting_meV": 0, "conduction_spin_splitting_coefficient_α_eV_Å": 0}, "structure": {"cell": {"a": 9.012, "b": 9.263, "c": 9.543, "alpha": 61.87, "beta": 77.89, "gamma": 65.03}, "sites": [["C", "2i", 0.0228, 0.2428, 0.4304], ["C", "2i", 0.0628, 0.6609, 0.4822], ["C", "2i", 0.4494, 0.8358, -0.002], ["C", "2i", 0.4634, 0.3442, 0.9182], ["H", "2i", 0.0296, 0.7787, 1.0068], ["H", "2i", 0.0355, 0.2676, 0.1141], ["H", "2i", 0.1065, 0.3165, 0.9251], ["H", "2i", 0.1639, 0.104, 0.0599], ["H", "2i", 0.3655, 0.324, 0.5256], ["H", "2i", 0.4341, 0.7692, 0.4376], ["H", "2i", 0.4964, 0.1879, 0.4438], ["H", "2i", 0.4964, 0.3922, 0.3812], ["O", "2i", 0.0039, 0.1354, 0.7733], ["O", "2i", 0.1402, 0.5911, 0.2726], ["O", "2i", 0.1642, 0.9913, 0.3976], ["O", "2i", 0.2294, 0.4291, 0.0554], ["O", "2i", 0.2518, 0.0277, 0.5696], ["O", "2i", 0.3321, 0.6253, 0.8929], ["O", "2i", 0.3559, 0.1087, 0.7947], ["O", "2i", 0.4619, 0.1059, 0.2576], ["N", "2i", 0.0307, 0.6584, 0.718], ["N", "2i", 0.0655, 0.7088, 0.3164], ["N", "2i", 0.0688, 0.2266, 0.0242], ["N", "2i", 0.1434, 0.5062, 0.7226], ["N", "2i", 0.1544, 0.0752, 0.4699], ["N", "2i", 0.1665, 0.5058, 0.5808], ["N", "2i", 0.3334, 0.4743, 0.9606], ["N", "2i", 0.3474, 0.8916, 0.1017], ["N", "2i", 0.373, 0.7541, 0.2421], ["N", "2i", 0.4473, 0.9537, 0.834], ["N", "2i", 0.4807, 0.2825, 0.4779], ["N", "2i", 0.4859, 0.6092, 0.2321]], "relaxed_in": "r²SCAN+rVV10", "starting_structure": "a measured one from the Crystallography Open Database"}, "ground_state": {"method": "r²SCAN+rVV10", "program": "dft", "energy_above_hull_meV_per_atom": 581, "magnetic_order": "none"}, "notes_on_the_results": {"notes": ["Without the coupling, neither edge is a threefold level that lies clear of the other bands, so no split-off energy is given."]}, "run_times": {"this_property": ["r²SCAN single point, 2 runs (64 atoms): 21 s (3×3×3 k-mesh) and 31 s (4×4×4 k-mesh) on 16 vCPUs (Intel Xeon).", "r²SCAN single point with band energies, 2 runs (64 atoms, 3×3×3 k-mesh): 36 s (bands at 37 k-points) and 62 s (bands at 106 k-points) on 16 vCPUs (Intel Xeon).", "r²SCAN+SOC single point with band energies (64 atoms, 3×3×3 k-mesh, with a search for the band edges over many further k-points): 55 s on 16 vCPUs (Intel Xeon).", "Together these used 55 vCPU-minutes."]}}